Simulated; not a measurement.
{"formula": "Sc5Ni2Bi", "space_group": "I4/mcm", "property": "plasma frequency and Fermi velocity", "method": {"name": "r²SCAN", "program": "The DFT code and BoltzTraP2 26.3.1", "known_error": "In our tests on 28 metals, its plasma frequencies missed the measured ones by 13% in the median and were mostly too high, most of all in the magnets Fe and FeSn, at 1.7 and 2.6 times the measured."}, "notes": ["BoltzTraP2 interpolated the bands from 180 irreducible k-points. The sums over the Fermi surface are at 300 K, without spin–orbit coupling. The plasma frequency is Drude's, unscreened. All electrons are taken to have one mean free path λ, which isn't calculated. Correlations that make electrons heavier are left out.", "These are the figures of the magnetic order that is given, and can change much with that order."], "caution": "The crystal's structure or ground state is in some doubt; see the notes after the results.", "values": {"plasma_frequency_eV": 1.66, "rms_fermi_velocity_1e5_m_per_s": 1.58, "resistivity_times_mean_free_path_1e-16_ohm_m2": 31.5, "lowest_plasma_frequency_eV": 1.64, "highest_plasma_frequency_eV": 1.66, "resistivity_times_mean_free_path_along_best_axis_1e-16_ohm_m2": 29.8, "resistivity_times_mean_free_path_along_worst_axis_1e-16_ohm_m2": 35.6, "spin_polarisation_of_current_percent": -11}, "structure": {"cell": {"a": 7.211, "c": 12.736}, "sites": [["Sc", "4c", 0, 0, 0], ["Sc", "16l", 0.1583, 0.6583, 0.1285], ["Ni", "8h", 0.3697, 0.8697, 0], ["Bi", "4a", 0, 0, 0.25]], "relaxed_in": "r²SCAN", "starting_structure": "a calculated one, made by putting other elements into a structure from the Materials Project or the Crystallography Open Database and relaxing it with the learned potential PET-OMat"}, "ground_state": {"method": "r²SCAN", "program": "dft", "energy_above_hull_meV_per_atom": 18, "magnetic_order": "ferromagnetic", "kind_of_order_is_decided_in_this_method": false}, "notes_on_the_results": {"notes": ["The plasma frequency is 1.66 eV in the ab plane and 1.64 along c, with a root mean square of 1.66.", "The resistivity times λ is 29.8 × 10⁻¹⁶ Ω m² in the ab plane and 35.6 along c, with a harmonic mean of 31.5.", "The mean plasma frequency is 1.10 eV for the majority spin and 1.23 eV for the minority spin, which add in squares. In these sums the two spins have 0.60 and 0.28 states per eV and atom, with root-mean-square velocities of 1.27 and 2.08 × 10⁵ m/s. With one relaxation time, the current's spin polarisation is 11%, in favour of the minority spin.", "The remaining notes are on the crystal's structure and ground state.", "The magnetic order is undecided, since the lowest states are too close to rank with confidence. DFT often gives a metal weak moments that the real one lacks, so this one's may not be real."]}, "run_times": {"this_property": ["r²SCAN single point with band energies, 5 runs (16 atoms, 256 k-points, spin-polarised): from 31 s (bands at 30 k-points) to 2.0 min (bands at 320 k-points) on 16 vCPUs (AMD EPYC), summing to 5.9 min.", "BoltzTraP2, band interpolation and Boltzmann transport, 3 runs (16 atoms): from 7 s (20 bands, 30 irreducible k-points) to 9 s (20 bands, 180 irreducible k-points) on 4 vCPUs (AMD EPYC), summing to 24 s.", "Together these used 96 vCPU-minutes."]}}